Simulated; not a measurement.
{"formula": "Ca4BiAsO", "space_group": "I4mm", "property": "second-order optical susceptibility", "method": {"name": "r²SCAN perturbation theory to third order, for the electrons at low frequency with the ions held", "program": "The DFT code, with our own scripts for the figures over directions", "known_error": "In our tests on CdTe, ZnGeP₂, GaAs and ZnO, whose gaps in r²SCAN are under 1.5 eV, the largest entries were 1.2, 1.2, 1.35 and 3.2 times those measured with infrared light (ZnO's by Zu et al., arXiv:2304.14532), and a smaller entry was far rougher."}, "notes": ["The response has local fields but no excitons, and keeps r²SCAN's own gap, which is about 1.5 eV on its k-mesh, though a mesh can miss the band edges.", "d is half of χ⁽²⁾, in Voigt's notation with x, y and z along a, b and c. Symmetry, and Kleinman's at low frequency, gives the entries that aren't listed, and all change sign in the inverted crystal.", "A powder's d is Kurtz and Perry's root mean square over orientations, which ignores phase matching. The largest d is a size, without its sign.", "Miller's ratio is the powder's d over the cube of the mean linear susceptibility.", "If spin–orbit coupling, which this response leaves out, makes the real gap narrower than r²SCAN's is without it, the electrons' response is probably larger.", "Where a cation has a lone pair, as Pb, Bi and Sn can, r²SCAN can greatly overstate the polar distortion, as it did in PbTiO₃ and Sn₂P₂S₆.", "The tests that give the known error had no compound of Bi.", "The remaining notes are on the crystal's structure and ground state.", "Without spin–orbit coupling, the gap in r²SCAN of a compound of Pb, Bi or Po can be far wider than the real one, as it is in PbTe and Bi₂Te₃.", "With spin–orbit coupling a gap in r²SCAN is usually too narrow, so it needn't be nearer the real one than the gap without."], "values": {"powder_d_pm_per_V": 4.18, "largest_d_with_pump_and_harmonic_polarised_alike_pm_per_V": 7.33, "light_polarised_for_that_d": "along c", "d_pm_per_V": {"d33": 7.33, "d31": -3.93}, "refractive_indices_for_light_polarised": {"across c": 2.803, "along c": 2.711}, "miller_ratio_pm_per_V": 0.014}, "structure": {"cell": {"a": 4.613, "c": 16.346}, "sites": [["Ca", "2a", 0, 0, 0], ["Ca", "2a", 0, 0, 0.348], ["Ca", "4b", 0, 0.5, 0.1556], ["Bi", "2a", 0, 0, 0.8023], ["As", "2a", 0, 0, 0.5283], ["O", "2a", 0, 0, 0.142]], "relaxed_in": "r²SCAN", "starting_structure": "a calculated one from the Open Quantum Materials Database"}, "ground_state": {"method": "r²SCAN", "program": "dft", "energy_above_hull_meV_per_atom": 2, "magnetic_order": "none"}, "run_times": {"this_property": ["r²SCAN DFPT Raman tensors and χ⁽²⁾ with their ground state (7 atoms, 5×5×5 k-mesh, 11×11×11 k-mesh for the density and further k-points of its own for the field's response): 2.5 min on 16 vCPUs (AMD EPYC)."]}}